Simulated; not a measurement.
{"formula": "Bi2PdO4", "space_group": "Pbca", "property": "Bader charges", "method": {"name": "r²SCAN, with Bader's analysis of the density", "program": "our DFT code", "known_error": "In our tests on over 100 crystals, our DFT code's and VASP's mean charges of an element differed by 0.01 e in the median, and by about 0.3 e at most, in perchlorates, where our DFT code's match a calculation with all the electrons."}, "notes": ["Sites are numbered by element in the order of the structure's list, and are given only where an element's atoms differ by 0.05 e or more.", "A Bader charge is not an oxidation state: in a salt it's usually smaller, and in an alloy it also counts how the atoms share the space.", "Our own script averages the atoms' charges, and gives any maximum of the density on a bond between two like atoms of a non-metal or metalloid to those atoms.", "The values leave out spin–orbit coupling.", "The remaining notes are on the crystal's structure and ground state.", "In our tests on compounds of Rh, Ir, Pd, Pt or Au with oxygen or a halogen, the gap in r²SCAN was typically 30 to 50% narrower than HSE06's, which may itself be too wide."], "caution": "The crystal's structure or ground state is in some doubt; see the notes after the results.", "values": {"mean_charges_e": {"Bi": 1.86, "Pd": 0.84, "O": -1.14}, "charges_of_unlike_sites_e": {"O1": -1.06, "O2": -1.22}, "mean_basin_volumes_Å3": {"Bi": 19.6, "Pd": 17.1, "O": 12.4}}, "structure": {"cell": {"a": 4.969, "b": 5.325, "c": 16.02}, "sites": [["Bi", "8c", 0.0214, 0.067, 0.3467], ["Pd", "4a", 0, 0, 0], ["O", "8c", 0.2254, 0.732, 0.9446], ["O", "8c", 0.1126, 0.0614, 0.7944]], "relaxed_in": "r²SCAN", "starting_structure": "a calculated one from the Open Quantum Materials Database"}, "ground_state": {"method": "r²SCAN", "program": "our DFT code", "energy_above_hull_meV_per_atom": 7, "magnetic_order": "none"}, "notes_on_the_results": {"notes": ["The remaining notes are on the crystal's structure and ground state.", "The crystal's relaxation moved far from the starting structure.", "The crystal lies 7 meV per atom above another structure of this formula, a measured one (COD 1004064) in space group P4/ncc."]}, "run_times": {"this_property": ["Our DFT code, r²SCAN single point with Bader charges (28 atoms, 100 k-points): 26 s on 16 vCPUs (Intel Xeon)."]}}